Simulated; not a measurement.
{"formula": "C7H4N4S", "space_group": "P2_1/c", "property": "refractive index and optical absorption", "method": {"name": "r²SCAN+rVV10 by independent particles, moved to HSE06's gap, without excitons, local fields, phonons or spin–orbit coupling", "program": "dft", "known_error": "In our tests on three crystals of molecules or rare-gas atoms the refractive index was 6 to 9% too high, partly because their relaxed cells are denser than the measured ones."}, "notes": ["Local fields, which are strong in a molecule or a molecular ion, would lower the index most along its bonds, and can halve the birefringence.", "The onsets rest on HSE06's gap, which is too narrow in such crystals, and leave out excitons, which lower a real edge and so take back much of that error, or reverse it. In our two tests, that gap lay 0.3 and 0.4 eV above the measured edge of absorption.", "The remaining notes are on the crystal's structure and ground state.", "In a crystal of molecules, the gap in r²SCAN+rVV10 was typically 35 to 45% narrower than by G₀W₀ in our tests."], "structure": {"cell": {"a": 8.609, "b": 9.267, "c": 9.033, "beta": 90.83}, "sites": [["C", "4e", 0.0825, 0.133, 0.3], ["C", "4e", 0.147, 0.2382, 0.3884], ["C", "4e", 0.2425, 0.1814, 0.5021], ["C", "4e", 0.2487, 0.0324, 0.4997], ["C", "4e", 0.2629, 0.6824, 0.5298], ["C", "4e", 0.3353, 0.5609, 0.0964], ["C", "4e", 0.3443, 0.711, 0.1094], ["H", "4e", 0.0063, 0.1442, 0.2046], ["H", "4e", 0.1271, 0.1474, 0.8734], ["H", "4e", 0.3038, 0.2479, 0.5824], ["H", "4e", 0.4726, 0.0906, 0.728], ["N", "4e", 0.1949, 0.5952, 0.4639], ["N", "4e", 0.4374, 0.5147, 0.2012], ["N", "4e", 0.4499, 0.7431, 0.2191], ["N", "4e", 0.4948, 0.124, 0.2267], ["S", "4e", 0.1368, 0.5355, 0.8554]], "relaxed_in": "r²SCAN+rVV10", "starting_structure": "a measured one from the Crystallography Open Database"}, "values": {"refractive_index_at_long_wavelengths": 1.92, "electronic_permittivity": 3.7, "refractive_index_at_589_nm": 2.01, "refractive_index_at_589_nm_by_polarisation": {"at 40° from a": 1.54, "at 41° from c": 2.2, "along b": 2.22}, "birefringence_at_long_wavelengths": 0.584, "birefringence_at_589_nm": 0.686, "abbe_number": 13, "onset_of_direct_absorption_at_1_per_μm_eV": 3.72, "onset_above_band_gap_eV": 0.08, "onset_of_direct_absorption_at_10_per_μm_eV": 3.78, "direct_absorption_at_589_nm_per_μm": 0, "efficiency_of_an_ideal_solar_cell_0.5_μm_thick_by_direct_absorption_percent": 0.5}, "ground_state": {"method": "r²SCAN+rVV10", "program": "dft", "energy_above_hull_meV_per_atom": 322, "magnetic_order": "none"}, "notes_on_the_results": {"notes": ["Every transition is moved up by 0.70 eV, which makes the least direct gap 3.69 eV, as in HSE06. The band gap in HSE06 is 3.65 eV, and without phonons nothing is absorbed between the two.", "The transition across r²SCAN+rVV10's least direct gap, at Γ, is forbidden or nearly so: its Kane energy 2|p|²/m is under 0.01 eV. The first transition at that point whose mean Kane energy is 1 eV or more lies 0.23 eV higher. But absorption is strong just above that gap, so the transition across the least direct gap doesn't describe the edge.", "Some polarisation reaches 1 per μm at 3.72 eV, and at 3.83 eV all of them do, a spread of 0.11 eV. The first polarisation lies along b and the last at 40° from a, 90° apart.", "Up to 11 eV, the mean ε₂, smoothed by 0.1 eV, has 8 peaks, of which the lowest in energy and the most prominent are 6.9 at 4.0 eV, 4.4 at 4.8 eV, 2.9 at 6.5 eV and 3.6 at 8.9 eV."]}, "run_times": {"this_property": ["HSE06 single point with band energies (64 atoms, 16 k-points, bands at 5 k-points): 59 s on 32 vCPUs (Intel Xeon).", "r²SCAN+rVV10 single point with independent-particle optics (64 atoms, 36 k-points, 282 bands, k·p interpolation between the k-points): 76 s on 16 vCPUs (Intel Xeon).", "r²SCAN+rVV10 single point with independent-particle optics (64 atoms, 36 k-points, 1 k-point for the optics, 93 empty bands): 51 s on 16 vCPUs (Intel Xeon).", "Together these used 65 vCPU-minutes."]}}